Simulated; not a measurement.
{"formula": "HfO2", "space_group": "Pbca", "property": "spin–orbit splittings at the band edges", "method": {"name": "r²SCAN with spin–orbit coupling", "program": "dft", "known_error": "In our tests on 11 semiconductors with no atom heavier than tellurium, r²SCAN's split-off energies were typically 5% under the measured ones (in Carrier and Wei, arXiv:cond-mat/0403409), while its gaps are usually too narrow, and its spin splittings have had only one test against measurement (Sakano et al., arXiv:1205.3005)."}, "notes": ["The bands, and so the gap, were made self-consistent with spin–orbit coupling, with no atom moved.", "The crystal has an inversion, which with time reversal keeps every level twofold, so no band's spins are split.", "The remaining notes are on the crystal's structure and ground state.", "A crystal with this formula and space group has been made, but this one began from another, predicted structure, and needn't have the same arrangement of atoms.", "The gap in r²SCAN is typically 20 to 30% too narrow, by our tests."], "structure": {"cell": {"a": 5.162, "b": 5.293, "c": 10.143}, "sites": [["Hf", "8c", 0.041, 0.1575, 0.138], ["O", "8c", 0.1716, 0.6642, 0.5329], ["O", "8c", 0.2471, 0.5878, 0.7761]], "relaxed_in": "r²SCAN", "starting_structure": "a calculated one from the Materials Project"}, "values": {"r²SCAN_gap_without_the_coupling_eV": 4.56, "r²SCAN_gap_with_the_coupling_eV": 4.55, "valence_top_at": "Γ", "conduction_bottom_at": "Γ", "valence_spin_splitting_meV": 0, "valence_spin_splitting_coefficient_α_eV_Å": 0, "conduction_spin_splitting_meV": 0, "conduction_spin_splitting_coefficient_α_eV_Å": 0}, "measured": ["Measured on HfO2 (phase not stated): band gap 5.68 eV.", "Measured on HfO2 (amorphous): band gap 5.7 eV (electron energy loss spectroscopy)."], "ground_state": {"method": "r²SCAN", "program": "dft", "energy_above_hull_meV_per_atom": 10, "magnetic_order": "none"}, "notes_on_the_results": {"notes": ["Without the coupling, neither edge is a threefold level that lies clear of the other bands, so no split-off energy is given.", "The remaining notes are on the crystal's structure and ground state.", "The crystal lies 10 meV per atom above another structure of this formula, a measured one (COD 1528988) in space group P2_1/c."]}, "run_times": {"this_property": ["r²SCAN+SOC single point with band energies (24 atoms, 36 k-points, with a search for the band edges over many further k-points): 22 s on 16 vCPUs (AMD EPYC)."]}}